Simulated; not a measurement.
{"formula": "YPd3", "space_group": "Pm-3m", "property": "relaxed structure and ground state", "method": {"name": "PBEsol", "program": "dft", "in_general": "The crystal is relaxed with density functional theory in a plane-wave PAW code, using PBEsol, a GGA functional, with spin. DFT starts from a learned potential's guess (PET-MAD or PET-OMat) where that lies near the starting structure, and from the starting structure too where the guess goes far. A few collinear magnetic orders are tried wherever a moment survives, and the relaxation keeps the starting symmetry unless such an order lowers it. All this is at 0 K, for perfectly ordered crystals, without zero-point energy, spin–orbit coupling, a Hubbard U or long-range dispersion forces."}, "structure": {"cell": {"a": 4.057}, "sites": [["Y", "1a", 0, 0, 0], ["Pd", "3c", 0, 0.5, 0.5]], "relaxed_in": "PBEsol", "starting_structure": "a measured one from the Crystallography Open Database", "before_relaxation": {"space_group": "Pm-3m", "cell": {"a": 4.068}, "sites": [["Y", "1a", 0, 0, 0], ["Pd", "3c", 0, 0.5, 0.5]]}}, "values": {"volume_Å3_per_atom": 16.69, "density_g_per_cm3": 10.15, "formation_energy_eV_per_atom": -0.865, "band_gap_eV": 0.0, "magnetic_order": "none"}, "measured": ["Measured at an unlisted temperature: a = 4.068 Å (Loebich and Raub, Journal of the Less-Common Metals 30, 47, 1973; COD 1522384). The relaxed volume is 0.8% smaller."], "notes_on_the_results": {"notes": ["Relaxed YPd₃: space group Pm-3m, 4 atoms in the primitive cell, 16.69 Å³ per atom, 10.15 g/cm³", "Neighbours: Y has 12 Pd at 2.87 Å [cuboctahedron]. Pd has 4 Y at 2.87 Å and 8 Pd at 2.87 Å [cuboctahedron].", "Formation energy: −0.865 eV per atom, from hcp Y (space group P6_3/mmc) and fcc Pd (space group Fm-3m).", "Magnetism: no moments. No lower state came from starting with parallel spins.", "Band gap (PBEsol): none, so it is a metal. The density of states at the Fermi level, averaged over about 0.1 eV, is 0.52 per eV per atom."]}, "run_times": {"this_calculation": ["PBEsol single point, 4 runs (4 atoms): from 3 s (500 k-points, light settings) to 4 s (500 k-points, spin-polarised, light settings) on 4 vCPUs (AMD EPYC), summing to 14 s.", "PBEsol relaxation, 2 runs (4 atoms, 5 steps): 5 s (9×9×9 k-mesh) and 10 s (3,456 k-points) on 4 vCPUs (AMD EPYC).", "PBEsol single point with band energies (4 atoms, 686 k-points, bands at 140 k-points): 6 s on 4 vCPUs (AMD EPYC).", "Together these used 2.3 vCPU-minutes."]}}